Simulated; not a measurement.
{"formula": "Y2Ir5B4", "space_group": "Fmmm", "property": "relaxed structure and formation energy", "method": {"name": "r²SCAN", "program": "our DFT code", "known_error": "On alloys and other crystals with few anions or none in our tests, it missed measured formation enthalpies by 0.05 eV per atom and volumes by 1.5% on average. Its competing phases and elements may have used any of our builds. Put on one zero, their energies agreed within 0.13 meV per atom in nine of ten, but about one magnetic run in fifty ended in another state."}, "notes": ["A learned potential took the relaxation's first steps, and DFT finished it. No distortion of lower symmetry was looked for, except any that an order of spins or orbitals brings, so the crystal may be unstable against one.", "The values with spin–orbit coupling rest on a further run, with no atom moved. All the others leave it out. In our tests on six compounds, our DFT code and VASP differed by 0.01 eV per atom on average in the coupling's effect on the formation energy.", "The hull is built from a list of measured and predicted phases of these elements, in the same method. Most of those were relaxed by a learned potential and then loosely by DFT, which in a few left the potential's cell as it was.", "In our tests the cohesive energies of 22 transition metals missed by 0.4 eV per atom on average, and a compound carries its elements' errors in proportion.", "The states at the Fermi level are averaged over about 0.1 eV.", "A label such as Ir1 counts that element's sites, in the structure's order.", "The formation energy is relative to hcp Y (ferromagnetic in r²SCAN, unlike the real metal; the moments lower that metal by about 40 meV per Y atom), fcc Ir and α-rhombohedral B.", "Our list of phases has no other structure of this formula, so none was compared."], "structure": {"cell": {"a": 5.479, "b": 9.722, "c": 11.366}, "sites": [["Y", "8i", 0, 0, 0.3602], ["Ir", "4a", 0, 0, 0], ["Ir", "8e", 0.25, 0.25, 0], ["Ir", "8f", 0.25, 0.25, 0.25], ["B", "16m", 0, 0.1559, 0.1331]], "relaxed_in": "r²SCAN", "before_relaxation": {"source": "a calculated one, made by putting other elements into a structure from the Materials Project or the Crystallography Open Database and relaxing it with the learned potential PET-OMat", "space_group": "Fmmm", "cell": {"a": 5.486, "b": 9.787, "c": 11.411}, "sites": [["Y", "8i", 0, 0, 0.3578], ["Ir", "4a", 0, 0, 0], ["Ir", "8e", 0.25, 0.25, 0], ["Ir", "8f", 0.25, 0.25, 0.25], ["B", "16m", 0, 0.154, 0.1337]]}}, "values": {"formation_energy_eV_per_atom": -0.826, "energy_above_hull_meV_per_atom": 0, "cohesive_energy_eV_per_atom": 7.06, "band_gap_eV": 0.0, "states_at_fermi_level_per_eV_per_atom": 0.28, "unenhanced_sommerfeld_coefficient_mJ_per_K2_per_mol_of_atoms": 0.67, "density_g_per_cm3": 12.97, "volume_Å3_per_atom": 13.76, "magnetic_order": "none", "formation_energy_with_spin_orbit_eV_per_atom": -0.81, "band_gap_with_spin_orbit_eV": 0.0, "states_at_fermi_level_with_spin_orbit_per_eV_per_atom": 0.29, "dimensions_of_bonding": 3, "is_polar": false, "nearest_neighbours_Å": {"Ir–B": 2.12, "Y–B": 2.99}, "neighbours": {"Y": "6 B (2 at 2.99 and 4 at 3.13 Å), 10 Ir (4 at 3.06, 2 at 3.17 and 4 at 3.21 Å) and 1 Y at 3.18 Å [2 more B at 3.35 Å]", "Ir1": "4 B at 2.14 Å, 4 Ir at 2.79 Å and 4 Y at 3.17 Å", "Ir2": "4 B at 2.24 Å, 6 Ir (2 at 2.74, 2 at 2.79 and 2 at 2.84 Å) and 4 Y at 3.21 Å", "Ir3": "4 B at 2.12 Å, 4 Ir (2 at 2.74 and 2 at 2.84 Å) and 4 Y at 3.06 Å", "B": "5 Ir (2 at 2.12, 1 at 2.14 and 2 at 2.24 Å) and 3 Y (1 at 2.99 and 2 at 3.13 Å)"}, "lowest_mixture_of_other_formulas": [{"formula": "Y3Ir8B6", "space_group": "Fmmm", "share_of_atoms": 0.773, "formation_energy_eV_per_atom": -0.811, "structure_is_by_analogy": true}, {"formula": "YIr2B2", "space_group": "Fddd", "share_of_atoms": 0.227, "formation_energy_eV_per_atom": -0.841, "structure_is_from": "the Materials Project"}], "energy_above_that_mixture_meV_per_atom": -7}, "notes_on_the_results": {"notes": ["The relaxed crystal is itself among the listed phases, one from OQMD.", "No lower state came from starting with parallel or opposed spins."]}, "run_times": {"relaxation_and_ground_state": ["The learned potential PET-MAD, first guess at the structure, which DFT may not use (11 atoms): 10 s on 4 vCPUs (AMD EPYC).", "Our DFT code, r²SCAN single point, 6 runs (11 atoms): from 10 s (240 k-points, light settings) to 21 s (240 k-points, spin-polarised, light settings) on 4 vCPUs (AMD EPYC), summing to 1.7 min.", "Our DFT code, r²SCAN single point, 5 runs: from 8 s (11 atoms, 9×9×9 k-mesh) to 14 s (22 atoms, 120 k-points, spin-polarised, light settings) on 16 vCPUs (AMD EPYC), summing to 60 s.", "Our DFT code, r²SCAN relaxation (11 atoms, 256 k-points, 6 steps): 12 s on 16 vCPUs (AMD EPYC).", "Our DFT code, r²SCAN single point with band energies (11 atoms, 7×7×7 k-mesh, bands at 258 k-points): 9 s on 16 vCPUs (AMD EPYC).", "Our DFT code, r²SCAN single point with density of states (11 atoms, 162 k-points, 1,296-point k-mesh for the density of states): 10 s on 16 vCPUs (AMD EPYC).", "Our DFT code, r²SCAN+SOC single point with density of states (11 atoms, 162 k-points, 1,296-point k-mesh for the density of states): 29 s on 16 vCPUs (AMD EPYC).", "Together these used 40 vCPU-minutes."]}}